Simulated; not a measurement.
{"formula": "C8H10N4Se2", "space_group": "C2/c", "property": "electric field gradients and quadrupole couplings", "method": {"name": "r²SCAN+rVV10", "program": "dft", "known_error": "In our tests on 74 crystals, 83 quadrupole couplings of various elements lay typically 10% from the measured ones, and within 25% four times in five, though small ones can be far off."}, "notes": ["The gradients are for atoms at rest. Vzz is the tensor's principal value of largest size. A coupling is the size of eQVzz/h, for the isotope's tabulated quadrupole moment Q (Stone, IAEA, INDC(NDS)-0833, 2021). A site's number counts its element's sites in the structure's order.", "Our tests had no ²H, and no ¹⁴N in a molecule. Where water or a CH₃, NH₃ or NH₄ group turns, a measured coupling is an average, and can be far smaller.", "The remaining notes are on the crystal's structure and ground state.", "In a crystal of molecules, the gap in r²SCAN+rVV10 was typically 35 to 45% narrower than by G₀W₀ in our tests."], "structure": {"cell": {"a": 12.099, "b": 7.475, "c": 11.285, "beta": 98.14}, "sites": [["C", "8f", 0.0969, 0.2048, 0.0495], ["C", "8f", 0.1264, 0.3349, 0.85], ["C", "8f", 0.1433, 0.479, 0.5022], ["C", "8f", 0.1601, 0.3915, 0.3987], ["H", "8f", 0.0102, 0.1625, 0.026], ["H", "8f", 0.152, 0.091, 0.0425], ["H", "8f", 0.1438, 0.4368, 0.5938], ["H", "8f", 0.1089, 0.2575, 0.1404], ["H", "8f", 0.1791, 0.2518, 0.3877], ["N", "8f", 0.1224, 0.3469, 0.9702], ["N", "8f", 0.1489, 0.4924, 0.8045], ["Se", "8f", 0.1003, 0.1233, 0.7606]], "relaxed_in": "r²SCAN+rVV10", "starting_structure": "a measured one from the Crystallography Open Database"}, "values": {"sites": {"C1": {"Vzz_1e21_V_per_m2": 3.67, "asymmetry": 0.08}, "C2": {"Vzz_1e21_V_per_m2": 1.43, "asymmetry": 0.02}, "C3": {"Vzz_1e21_V_per_m2": -2.71, "asymmetry": 0.22}, "C4": {"Vzz_1e21_V_per_m2": -1.71, "asymmetry": 0.36}, "H1": {"Vzz_1e21_V_per_m2": 2.74, "asymmetry": 0.07, "isotope": "2H", "quadrupole_coupling_size_MHz": 0.189, "highest_NQR_line_MHz": 0.146}, "H2": {"Vzz_1e21_V_per_m2": 2.71, "asymmetry": 0.08, "isotope": "2H", "quadrupole_coupling_size_MHz": 0.187, "highest_NQR_line_MHz": 0.144}, "H3": {"Vzz_1e21_V_per_m2": 2.78, "asymmetry": 0.09, "isotope": "2H", "quadrupole_coupling_size_MHz": 0.192, "highest_NQR_line_MHz": 0.148}, "H4": {"Vzz_1e21_V_per_m2": 2.7, "asymmetry": 0.09, "isotope": "2H", "quadrupole_coupling_size_MHz": 0.187, "highest_NQR_line_MHz": 0.144}, "H5": {"Vzz_1e21_V_per_m2": 2.92, "asymmetry": 0.09, "isotope": "2H", "quadrupole_coupling_size_MHz": 0.202, "highest_NQR_line_MHz": 0.156}, "N1": {"Vzz_1e21_V_per_m2": -4.86, "asymmetry": 0.16, "Vzz_axis": "at 89° to its shortest bond (to C)", "isotope": "14N", "quadrupole_coupling_size_MHz": 2.4, "highest_NQR_line_MHz": 1.9}, "N2": {"Vzz_1e21_V_per_m2": -8.08, "asymmetry": 0.06, "Vzz_axis": "at 53° to its shortest bond (to C)", "isotope": "14N", "quadrupole_coupling_size_MHz": 3.99, "highest_NQR_line_MHz": 3.05}, "Se": {"Vzz_1e21_V_per_m2": -64.4, "asymmetry": 0.41}}}, "ground_state": {"method": "r²SCAN+rVV10", "program": "dft", "energy_above_hull_meV_per_atom": 223, "magnetic_order": "none"}, "notes_on_the_results": {"notes": ["By Löwdin's projections, N1's p orbital along the axis of Vzz holds 1.45 electrons, and the two across it 1.19 each on average; N2's p orbital along the axis of Vzz holds 1.58 electrons, and the two across it 1.17 each on average. These counts move charge from anions to cations, so they compare only between sites with like neighbours, and to about 0.03 electron. In our tests such counts followed large changes of a gradient, but not always those of about 10%.", "The remaining notes are on the crystal's structure and ground state.", "Its volume ends 6% smaller than in the measured structure from which it began. The calculation leaves out thermal and zero-point expansion."]}, "run_times": {"this_property": ["r²SCAN+rVV10 single point with electric field gradients (48 atoms, 84 k-points): 17 s on 16 vCPUs (AMD EPYC).", "r²SCAN+rVV10 single point (48 atoms, 84 k-points): 24 s on 16 vCPUs (AMD EPYC).", "Together these used 11 vCPU-minutes."]}}